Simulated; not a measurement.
{"material": "A free film of polar orthorhombic (Pca2₁) Hf0.5Zr0.5O2 with (001) faces, 6 layers of cations thick, at its crystal's own lattice, with 1 × (OH⁻ added on the polarisation's positive face and H⁺ added on its negative one) in the cell", "series": ["A free film of a compound in the phase polar orthorhombic (Pca2₁) with (001) faces, 6 layers of cations thick, at its crystal's own lattice, with 1 × (OH⁻ added on the polarisation's positive face and H⁺ added on its negative one) in the cell. What changes is the compound.", "A free film of polar orthorhombic (Pca2₁) Hf0.5Zr0.5O2 with (001) faces, 6 layers of cations thick, at its crystal's own lattice. What changes is what cancels the polarisation's bound charge.", "A free film of polar orthorhombic (Pca2₁) Hf0.5Zr0.5O2 with (001) faces, at its crystal's own lattice, with 1 × (OH⁻ added on the polarisation's positive face and H⁺ added on its negative one) in the cell. What changes is the thickness.", "A free film of polar orthorhombic (Pca2₁) Hf0.5Zr0.5O2 with (001) faces, 6 layers of cations thick, with 1 × (OH⁻ added on the polarisation's positive face and H⁺ added on its negative one) in the cell. What changes is the strain.", "A free film of polar orthorhombic (Pca2₁) Hf0.5Zr0.5O2 with (001) faces, 6 layers of cations thick, at its crystal's own lattice, with n × (OH⁻ added on the polarisation's positive face and H⁺ added on its negative one) in the cell. What changes is the number n."], "method": "Plane-wave PAW DFT in VASP 6.6.1, with static nuclei and a 600 eV cutoff, on a neutral periodic film of Zr6Hf6O25H2 with 14 Å of vacuum and a dipole correction. It was cut from the crystal's r²SCAN+rVV10 structure (indexed on a cell of 5.249, 5.038 and 5.061 Å at 90.0°, 90.0° and 90.0°), with a face of 5.038 × 5.249 Å at 90.0°. Hf and Zr fill alternate planes, which cross the film. Energies are on a 2×2 k-mesh that is shifted off Γ. Levels are on a 2×2 one with Γ, which can miss a band's edge, and so are HSE06's energies, as differences from r²SCAN+rVV10's. One-shot HSE06 is HSE06's energy and levels on r²SCAN+rVV10's orbitals, without self-consistency. There is no vibrational energy, substrate or electrode. The learned potential PET-MAD, with an electrostatic term of ours, relaxed 792 arrangements of a face on 1 cut of the crystal, with the inside held, and then 48 whole films. It also relaxed 3 starts made from the forms that like films take at another thickness or strain, in a smaller cell or in a like compound, or from its own with Hf and Zr exchanged. With steps from PET-MAD, r²SCAN+rVV10 relaxed 3 structures, and this is the lowest that keeps the phase. The others ended +0.03 and +0.04 eV from it. No larger cell was searched, and no other phase unless this film or a like one fell into it. Every atom was free, with no symmetry. The other functionals' values are single points on that structure and on its crystal's. By our own marks, a film keeps its phase if at most a twentieth of its middle layers' bonds break, as few are new, and as vectors they lie within 0.35 Å of the crystal's on average. A bond that moves by over 1.2 Å counts as broken.", "known_errors": ["We have no measured energy for this sort of ending.", "The crystals' ionisation energies in HSE06, one-shot or self-consistent, against 9 from photoemission on oxides and GaN: 7% off on average (our mark is 10%), and 3 are too large in size; the changes between them are 71% off (mark 50%), and 24 of 27 go the right way. This missed our marks.", "A search with twice the effort, from another seed, found a lower form, by over 0.02 J/m², in 3 of 34 films with an ending or moved ions that keep their phase. The largest gain was 0.09 J/m², or 8% of their mean surface energy.", "The records give the forms so found, but a film with no such start may have missed as much.", "With hydrogen on the faces, the levels depend on which of several nearly tied arrangements is lowest. In 33 of our first 94 watered films with several forms, those within 0.1 eV of each other differed by over 0.5 eV in the vacuum's step, and by up to 1.9 eV, or 30% of an ionisation energy.", "In PBEsol, Quantum ESPRESSO's energies for each area differ from VASP's by 1.1% on average, in 82 of our bare films.", "On average over the 306 of our bare Hf0.5Zr0.5O2 films that had both, one-shot HSE06 differs from self-consistent HSE06 by 0.2% in the energy for each area, +0.05 eV (+0.6%) in the ionisation energy and +0.13 eV (+2.4%) in the gap."], "doubts": ["Some of these results are doubtful; see the notes after them."], "thickness_at_the_crystal's_density_nm": 1.52, "r²SCAN+rVV10_phase": "Of the 42 bonds that its middle has as cut, it has broken 0, and it has made 0 new. As vectors they lie 0.06 Å from the crystal's. The coordination there is 6.8. So it keeps its phase.", "energies": {"about": "The film's energy over that of its crystal and the gases, for the area of its two faces, so it's their mean. The cell takes up 1 H2O, as free molecules at 0 K.", "surface_energy_J_per_m2": {"r²SCAN+rVV10": 1.472, "r²SCAN": 1.28, "PBEsol": 1.194, "LDA": 1.298, "one-shot HSE06": 1.214, "HSE06": 1.21, "spread_as_percent_of_the_main_value": 19}, "the_compound's_usual_phase": "monoclinic (P2₁/c)", "the_film's_energy_over_that_phase's_crystal_and_the_gases_meV_per_cation": {"r²SCAN+rVV10": 444.2, "r²SCAN": 407.5, "PBEsol": 384.2, "LDA": 401.0, "one-shot HSE06": 400.6, "HSE06": 399.9}, "its_own_crystal's_part_of_that_meV_per_cation": {"r²SCAN+rVV10": 39.3, "r²SCAN": 55.3, "PBEsol": 55.8, "LDA": 43.9, "one-shot HSE06": 66.7, "HSE06": 67.1}, "energy_of_the_change_from_the_bare_film_eV": {"for": "each pair of charges", "r²SCAN+rVV10": -1.014, "r²SCAN": -0.638, "PBEsol": -0.729, "LDA": -1.429, "one-shot HSE06": -0.324, "HSE06": -0.327, "methods_agree_on_the_sign": "yes"}}, "r²SCAN+rVV10_stress": {"about": "The film's stress beyond its crystal's, as the mean of its two faces. It's positive where a face would shrink, and x is along the cell's first axis.", "surface_stress_N_per_m": {"xx": 2.11, "yy": -0.56, "xy": -2.49}}, "r²SCAN+rVV10_polarisation": {"the_crystal's_bound_charge_by_formal_charges": "0.91 e on each face of the cell (55 μC/cm²), positive on the bottom", "opposite_charge_of_the_moved_ions_e": 1, "cations'_mean_shift_against_the_anions_along_x_y_and_the_normal_A": {"in_the_crystal": [0.0, 0.0, -0.289], "in_the_film's_middle": [-0.002, -0.002, -0.319]}, "about_that_shift": "The film's is the crystal's, plus the mean change in each middle cation's offset from the centre of the 8 anions that are its nearest in the unstrained crystal.", "that_shift_in_the_middle_along_the_crystal's_as_percent_of_it": 110}, "levels_eV": {"the_top's_vacuum_over_the_bottom's": {"r²SCAN+rVV10": -0.12, "r²SCAN": -0.13, "PBEsol": -0.15, "LDA": -0.15, "HSE06": -0.19}, "about_the_edges": "Against the vacuum beside each face. The film's own edges are its last filled and first empty levels, wherever in the film they lie. The crystal's edges are those of the bulk, placed by the mean potential at the middle layers' cations, so they leave out surface states and confinement.", "the_film's_own_edges": {"r²SCAN+rVV10": {"top": {"ionisation_energy": 6.33, "electron_affinity": 2.54}, "bottom": {"ionisation_energy": 6.47, "electron_affinity": 2.68}, "gap": 3.79}, "one-shot HSE06": {"top": {"ionisation_energy": 7.12, "electron_affinity": 2.05}, "bottom": {"ionisation_energy": 7.26, "electron_affinity": 2.19}, "gap": 5.06}, "HSE06": {"top": {"ionisation_energy": 7.08, "electron_affinity": 2.05}, "bottom": {"ionisation_energy": 7.27, "electron_affinity": 2.24}, "gap": 5.03}}, "the_crystal's_edges": {"r²SCAN+rVV10": {"top": {"ionisation_energy": 6.71, "electron_affinity": 2.12}, "bottom": {"ionisation_energy": 6.84, "electron_affinity": 2.26}, "gap": 4.58}, "one-shot HSE06": {"top": {"ionisation_energy": 7.46, "electron_affinity": 1.63}, "bottom": {"ionisation_energy": 7.6, "electron_affinity": 1.77}, "gap": 5.83}, "HSE06": {"top": {"ionisation_energy": 7.38, "electron_affinity": 1.65}, "bottom": {"ionisation_energy": 7.57, "electron_affinity": 1.85}, "gap": 5.73}}}, "r²SCAN+rVV10_structure": {"about": "Coordinations are Hoppe's effective ones, with their weighted bond lengths. An anion's charge is Bader's, with its hydrogens'. A face's anions are those down to 1.2 Å under its outer layer of cations.", "space_group_within_0.05_A": "P1", "its_cut_leaves_two_like_faces": false, "the_crystal": {"coordination": 6.8, "bond_A": 2.139, "bader_charge_e": 2.67, "anions": ["4 O on 3 cations at 2.11 Å, -1.33 e", "4 O on 4 cations at 2.18 Å, -1.34 e"]}, "layers_of_cations_from_the_top": {"coordination": [5.7, 6.7, 6.8, 6.8, 6.8, 5.5], "bond_A": [2.1, 2.14, 2.14, 2.141, 2.143, 2.086], "bader_charge_e": [2.62, 2.67, 2.67, 2.67, 2.67, 2.63]}, "spacings_between_them_A": [2.498, 2.541, 2.517, 2.516, 2.429], "their_changes_from_the_crystal's_percent": [-1.3, 0.4, -0.5, -0.5, -4.0], "each_face's_anions_and_any_foreign_ones_inside": {"top": ["1 O on 2 cations at 2.01 Å, -1.24 e", "2 O on 3 cations at 2.17 Å, -1.35 e", "1 OH on 2 cations at 2.18 Å, -0.68 e"], "bottom": ["2 O on 2 cations at 2.00 Å, -1.29 e", "1 O on 4 cations at 2.21 Å, -1.36 e", "1 OH on 2 cations at 2.24 Å, -0.71 e"]}, "cell_A": [[5.038, 0.0, 0.0], [-0.002, 5.249, 0.0], [0.0, 0.0, 29.9]], "fractional_positions": {"H": "0.4544 0.8947 0.7651; 0.7138 0.9072 0.2349", "O": "0.5337 0.7844 0.7430; 0.4861 0.2735 0.7379; 0.0702 0.8714 0.6795; 0.9386 0.3656 0.6794; 0.5455 0.7373 0.6575; 0.4642 0.2376 0.6541; 0.0798 0.6282 0.5932; 0.9262 0.1279 0.5926; 0.5412 0.7667 0.5733; 0.4594 0.2620 0.5719; 0.9190 0.3719 0.5095; 0.0720 0.8720 0.5084; 0.5406 0.7381 0.4885; 0.4563 0.2342 0.4871; 0.9186 0.1222 0.4260; 0.0830 0.6227 0.4253; 0.5435 0.7624 0.4047; 0.4550 0.2577 0.4015; 0.9130 0.3797 0.3455; 0.0962 0.8935 0.3452; 0.5638 0.7431 0.3221; 0.4731 0.2369 0.3130; 0.1260 0.6000 0.2742; 0.9384 0.1331 0.2583; 0.5696 0.7811 0.2377", "Zr": "0.2979 0.5156 0.6997; 0.7377 0.4693 0.6138; 0.2677 0.5308 0.5297; 0.7341 0.4673 0.4455; 0.2735 0.5340 0.3602; 0.7668 0.4730 0.2799", "Hf": "0.7095 0.0407 0.6971; 0.2581 0.9623 0.6159; 0.7268 0.0325 0.5300; 0.2657 0.9636 0.4459; 0.7324 0.0326 0.3629; 0.2612 0.9492 0.2807"}}, "notes_on_the_results": {"doubts": ["The bare film leaves this phase, so the energy of the change from it includes that, and is only rough. "]}, "run_times": ["a crystal's r²SCAN+rVV10 relaxation in VASP, with steps from PET-MAD, 2 runs (12 atoms): 219 to 255 s each on 16 vCPUs (AMD EPYC).", "a search of the faces with the learned potential PET-MAD, 5 runs (36 to 39 atoms): 227 to 459 s each on 16 vCPUs (AMD EPYC).", "a film's r²SCAN+rVV10 relaxation in VASP, with steps from PET-MAD, 13 runs (36 to 39 atoms): 615 to 4,136 s each on 16 vCPUs (AMD EPYC, Intel Xeon).", "relaxations with the learned potential PET-MAD, 5 runs (36 to 39 atoms): 24 to 91 s each on 8 vCPUs (AMD EPYC, Intel Xeon).", "a film's single points in VASP, in r²SCAN+rVV10, r²SCAN, PBEsol and the LDA, with Bader's charges by critic2, 2 runs (36 to 39 atoms): 469 to 629 s each on 16 vCPUs (AMD EPYC, Intel Xeon).", "a film's one-shot HSE06 single point in VASP, after one in r²SCAN+rVV10, 2 runs (36 to 39 atoms): 390 to 439 s each on 16 vCPUs (Intel Xeon).", "a film's HSE06 single point in VASP, after one in r²SCAN+rVV10, 2 runs (36 to 39 atoms): 2,094 to 3,109 s each on 32 vCPUs (AMD EPYC).", "a crystal's single points in VASP, in r²SCAN+rVV10, r²SCAN, PBEsol and the LDA, with Bader's charges by critic2 (12 atoms): 192 s on 8 vCPUs (AMD EPYC).", "a crystal's one-shot HSE06 single point in VASP, after one in r²SCAN+rVV10, 3 runs (12 atoms): 125 to 210 s each on 8 vCPUs (AMD EPYC).", "a crystal's HSE06 single point in VASP, after one in r²SCAN+rVV10 (12 atoms): 576 s on 16 vCPUs (Intel Xeon).", "a crystal's single points in VASP, in r²SCAN+rVV10, r²SCAN, PBEsol and the LDA, with Bader's charges by critic2, 2 runs (12 atoms): 215 to 322 s each on 16 vCPUs (AMD EPYC).", "a crystal's HSE06 single point in VASP, after one in r²SCAN+rVV10, 2 runs (12 atoms): 929 to 1,308 s each on 32 vCPUs (AMD EPYC).", "a molecule's r²SCAN+rVV10 relaxation in VASP, and its single points in the other functionals (3 atoms): 457 s on 16 vCPUs (AMD EPYC)."]}